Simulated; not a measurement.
{"property": "XPS core-level shifts at a defect", "host": "rutile TiO₂", "formula": "TiO2", "space_group": "P4_2/mnm", "defect": "a vacancy of Ti", "symbol": "v_Ti(-4)", "charge": -4, "series": ["Core-level shifts of the host's atoms around native defects in rutile TiO₂"], "method": "Every value is calculated by DFT, and not measured, in the plane-wave PAW program VASP 6.6.1. The cell has 144 sites, on a lattice from r²SCAN in our DFT code, with one mean-value k-point, a cutoff of 410 eV and the PAW files O and Ti_sv. The start is the lowest state of this charge in an earlier search of many sites, shapes and spins, in r²SCAN and HSE06. Its relaxation is in the meta-GGA r²SCAN, as a closed shell. That state's bonds, charges and core levels are used to choose at most three atoms, within 5.5 Å of the defect. On that structure, r²SCAN, the screened hybrid HSE06 and the GGA PBEsol give each one's binding energy as the difference of two total energies (ΔSCF), without and with a whole core hole. Its electron leaves the cell, the valence electrons relax, and the atoms and the other core electrons are held. The hole has no spin, and there is no spin–orbit coupling. Such an energy holds a constant of the PAW file, so only its shift is given, from a reference in the same supercell. Our own code aligns each cell with the perfect one by its far atoms' core levels, and takes out the potential of a charged defect's images, as Kumagai and Oba's point charges (Phys. Rev. B 89, 195205) in the crystal's calculated static permittivity. Bader charges are from critic2, with the smooth valence density summed in the whole density's basins, so they can differ from all-electron ones. The warm-ups start from neutral atoms' density, which in a charged cell draws a harmless warning from VASP's mixer (BRMIX).", "definitions": "A positive shift is to a higher binding energy. It's that between two peaks of one sample, with one Fermi level, in the limit of few defects. A defect that moves the Fermi level also moves all the peaks together, which isn't counted. A charged defect's own potential is counted, with no screening by free carriers or by a nearby defect of the other sign. The initial-state part is from the Kohn–Sham core level in the ground state, and the screening part is the rest, which is negative where the electrons screen the hole better than at the reference. The final state is the one that an SCF with a closed shell reached, and there are no satellites, widths or intensities. Few atoms lie beside a dilute defect, so a shift doesn't show that its peak could be seen. A small v is a vacancy.", "lab_check": "This method missed its lab check, whose mark was a mean miss of 25%. On 36 shifts of a host's atom with one or two known bonds changed, r²SCAN's mean miss was 0.63 eV, or 56% of the measured shifts' mean size (59% in HSE06 and 52% in PBEsol). Of the 34 that were measured at 0.3 eV or more, it gave 33 the right sign and 1 almost no shift, but it gave the smaller shift of Si–H in silicon the wrong sign. All are lines of O, C, Si, Ge or As, so no metal's line was checked, and none was measured at a lone defect in a bulk crystal. They are of the same bond at a surface, at an interface or in a film, where its strain, screening and charge differ. Our shift was too large in 13 of the 14 where our defect was charged (mostly O–H), and too small in 15 of the 22 where it was neutral. On 6 shifts between two forms of a guest, mostly in heavily doped or implanted samples, r²SCAN's mean miss was 2.55 eV (89%), with every sign right. Most of that miss is from two shifts in SiO₂ between forms of opposite charge, which it made about 2.5 times too large.", "known_error": "In our tests in r²SCAN, a cell about twice as large moved 35 shifts at 16 charged defects by a mean 0.02 eV (1.5% of their mean size) and at most 0.08, and 12 shifts at 6 neutral ones by a mean 0.04 eV (6%) and at most 0.15, at a deep defect in silicon. A cutoff of 600 eV with harder PAW files for the light elements moved 20 shifts by a mean 0.01 eV (0.7%). Like atoms' core levels in the perfect cells differ by up to 0.04 eV, and mostly by under 0.01, so a shift of under 0.1 eV means little. Searching 61 defects again, with three times the random moves, found a lower state at 7 of their 183 stable charges (4%).", "lines": [{"line": "O 1s", "atom": "O1", "which": "the O whose bonds the defect changes most, or one of several such, which is on or near a site of its own, 2.1 Å from the nearest part of the defect", "neighbours_in_r²SCAN": "2 Ti at 1.82 Å", "Bader_charge_in_r²SCAN_e": -1.0, "against": "the line of O in the perfect crystal", "shift_eV": {"r²SCAN": -0.2, "HSE06": -0.24, "PBEsol": -0.14}, "agreement_between_methods": "The three methods agree on the sign. They span 0.10 eV, or 52% of their mean size.", "parts_in_r²SCAN_eV": {"initial_state": -0.08, "screening": -0.12}, "alignment_and_images_included_in_r²SCAN_eV": -0.1, "reference_sites_in_r²SCAN": [{"neighbours": "3 Ti at 1.95 to 1.98 Å", "Bader_charge_e": -1.17}]}, {"line": "Ti 2p", "atom": "Ti8", "which": "of the Ti at and around the defect, the one with the largest initial-state shift, which is on or near a site of its own, 2.8 Å from the nearest part of the defect", "neighbours_in_r²SCAN": "6 O at 1.81 to 2.10 Å", "Bader_charge_in_r²SCAN_e": 2.3, "against": "the line of Ti in the perfect crystal", "shift_eV": {"r²SCAN": -0.48, "HSE06": -0.6, "PBEsol": -0.42}, "agreement_between_methods": "The three methods agree on the sign. They span 0.18 eV, or 36% of their mean size.", "parts_in_r²SCAN_eV": {"initial_state": -0.59, "screening": 0.11}, "alignment_and_images_included_in_r²SCAN_eV": -0.1, "reference_sites_in_r²SCAN": [{"neighbours": "6 O at 1.95 to 1.98 Å", "Bader_charge_e": 2.34}]}, {"line": "O 1s", "atom": "O6", "which": "of the O at and around the defect, the one with the largest initial-state shift, which is on or near a site of its own, 2.1 Å from the nearest part of the defect", "neighbours_in_r²SCAN": "2 Ti at 1.80 to 1.81 Å", "Bader_charge_in_r²SCAN_e": -1.03, "against": "the line of O in the perfect crystal", "shift_eV": {"r²SCAN": -0.45, "HSE06": -0.54, "PBEsol": -0.39}, "agreement_between_methods": "The three methods agree on the sign. They span 0.15 eV, or 33% of their mean size.", "parts_in_r²SCAN_eV": {"initial_state": -0.36, "screening": -0.09}, "alignment_and_images_included_in_r²SCAN_eV": -0.1, "reference_sites_in_r²SCAN": [{"neighbours": "3 Ti at 1.95 to 1.98 Å", "Bader_charge_e": -1.17}]}], "structure_in_r²SCAN": {"shape": "A 6-fold site of Ti is empty.", "largest_force_eV_per_Å": 0.02, "triplet_above_the_closed_shell_at_this_structure_and_k_point_eV": 2.34, "nearest_and_most_shifted_atoms": {"columns": "atom, x, y and z (Å from the defect's middle), Bader charge (e), and initial-state shift (eV; O 1s and Ti 2p) from its own site in the perfect crystal, or for one of the defect's own atoms from its reference", "rows": ["O1 1.451 1.451 0.000 -1.00 -0.08", "O2 -1.450 -1.451 0.000 -1.00 -0.08", "O3 0.973 -0.974 1.622 -1.03 -0.36", "O4 -0.973 0.973 -1.623 -1.03 -0.36", "O5 0.974 -0.974 -1.622 -1.03 -0.36", "O6 -0.973 0.974 1.623 -1.03 -0.36", "Ti7 0.001 0.000 2.798 +2.30 -0.59", "Ti8 0.001 -0.001 -2.798 +2.30 -0.59", "Ti9 2.249 2.249 1.423 +2.29 -0.29", "Ti10 2.249 2.249 -1.423 +2.29 -0.29", "Ti11 -2.249 -2.249 -1.423 +2.29 -0.29", "Ti12 -2.249 -2.249 1.423 +2.29 -0.29", "Ti13 -2.242 2.243 -1.466 +2.30 -0.33", "Ti14 -2.241 2.245 1.466 +2.30 -0.33", "Ti15 2.242 -2.244 1.466 +2.30 -0.33", "Ti16 2.242 -2.246 -1.466 +2.30 -0.33"]}, "primitive_cell_Å": ["0.0000 0.0000 2.9532", "4.5962 0.0000 0.0000", "0.0000 4.5962 0.0000"], "supercell_matrix": [[3, 0, 2], [-3, 2, 0], [-3, 0, 2]], "nearest_image_Å": 12.8}, "run_times": ["r²SCAN relaxation in VASP, with core levels and a triplet's single point (143 atoms): 1,542 s on 16 vCPUs (AMD EPYC).", "r²SCAN relaxation of the perfect cell in VASP, with core levels and Bader charges (144 atoms): 364 s on 16 vCPUs (AMD EPYC).", "r²SCAN single point in VASP, and its Bader charges in critic2, 2 runs (143 to 144 atoms): 256 to 267 s each on 16 vCPUs (AMD EPYC, Intel Xeon).", "r²SCAN single points without a core hole and with each, in VASP, from a semilocal warm-up, 3 runs (143 to 144 atoms): 408 to 1,127 s each on 16 vCPUs (AMD EPYC, Intel Xeon).", "HSE06 single point without a core hole, in VASP, from a semilocal warm-up, 2 runs (143 to 144 atoms): 1,657 to 2,658 s each on 16 vCPUs (AMD EPYC).", "HSE06 single point with a core hole, in VASP, from a semilocal warm-up, 5 runs (143 to 144 atoms): 1,776 to 3,143 s each on 16 vCPUs (AMD EPYC, Intel Xeon).", "PBEsol single points without a core hole and with each, in VASP, from a semilocal warm-up, 3 runs (143 to 144 atoms): 265 to 756 s each on 16 vCPUs (AMD EPYC).", "PBEsol single point without a core hole, in VASP, from a semilocal warm-up (144 atoms): 177 s on 16 vCPUs (AMD EPYC)."]}